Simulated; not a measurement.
{"formula": "Li4ScNp3S8", "space_group": "R-3m", "property": "orbital make-up of the electronic states", "method": {"name": "r²SCAN, with Löwdin's projections of the states", "program": "our DFT code", "known_error": "In our tests on 61 crystals, our DFT code and VASP agreed within 0.05 eV on a centre and 1 point on a share nine times in ten, but another choice of orbitals often changes a share by 10 to 60% of itself, and typically moves a centre by 0.1 eV, or by 0.3 for an early metal's d and 0.7 for a metal's p."}, "notes": ["Our DFT code projects the states on free atoms' orbitals, made orthogonal by Löwdin's method, and our own script averages over energy, so counts and shares are approximate.", "A shell's centre is the mean energy of the middle 80% of its filled states, over all its element's atoms, and its marks are the means around their 10% and 90% points. Its count includes its share of the bonds, so a formally empty shell has one too.", "Energies are from the Fermi level, and states are counted down to −12 eV, or −17 for Sc 3d, Np 6d and S 3p. A shell may have gaps between its marks, so its centre is a mean and needn't be a level. Weight in a distant band can pull a mark far out, and the centre too.", "In reality the 5f states of Np are much changed by spin–orbit coupling and by correlation, which are left out, so their figures are only a rough guide.", "Densities of states are of both spins, and are converged to about 5%, except beside narrow peaks and in dips. Those at the Fermi level are averaged over about 0.1 eV, so beside a steep edge they take in its tail.", "The rest of the states lies in shells that aren't named, such as most elements' outer s, or in no orbital, as between the atoms. Most metals' empty p shells aren't projected on, so their neighbours' counts and shares take in part of that weight.", "The d shells of Sc and Np are wide enough to take in part of the neighbours' states, so their weight in the filled states and at the Fermi level can be too high.", "The remaining notes are on the crystal's structure and ground state.", "A partly filled 5f shell has several states in r²SCAN, and a calculation can end in one that is up to 0.1 eV per atom above the lowest, with another gap and another ranking of the magnetic orders.", "The ground state's moments on neptunium are the spins alone, without the orbital moments that spin–orbit coupling brings. The real moments on neptunium, and their order, may be quite different, or they may vanish.", "r²SCAN puts the filled 5f levels of neptunium too high and the empty ones too low, which can close a gap, and then makes its magnetic order unreliable.", "r²SCAN can give a metal moments that are too large, or that the real one lacks, and can choose the wrong order."], "caution": "The crystal's structure or ground state is in some doubt; see the notes after the results.", "values": {"filled_shells": {"Sc 3d": {"electrons_per_atom": 1.6, "centre_eV": null, "lower_mark_eV": null, "upper_mark_eV": -2.0}, "Np 6d": {"electrons_per_atom": 2.0, "centre_eV": null, "lower_mark_eV": null, "upper_mark_eV": -2.6}, "Np 5f": {"electrons_per_atom": 4.2, "centre_eV": -0.98, "lower_mark_eV": -2.7, "upper_mark_eV": -0.5}, "S 3p": {"electrons_per_atom": 4.8, "centre_eV": -3.74, "lower_mark_eV": -5.0, "upper_mark_eV": -2.7}}, "states_at_the_fermi_level_per_eV_per_atom": 0.01, "mean_states_per_eV_per_atom_in_ranges_from_the_fermi_level": {"−1.5 to 0 eV": 0.5, "−0.3 to 0 eV": 0.13, "0 to 0.3 eV": 0.014, "0 to 1.5 eV": 0.6}, "shares_at_the_fermi_level_percent": {"Np 5f": 65, "S 3p": 23, "Np 6d": 7, "Sc 3d": 3, "the rest": 2}, "states_at_the_fermi_level_per_eV_per_atom_of_its_element": {"Sc 3d": 0.005, "Np 6d": 0.004, "Np 5f": 0.034, "S 3p": 0.004}}, "structure": {"cell": {"a": 7.899, "c": 18.436}, "sites": [["Li", "3a", 0, 0, 0], ["Li", "9e", 0.5, 0, 0], ["Sc", "3b", 0, 0, 0.5], ["Np", "9d", 0.5, 0, 0.5], ["S", "6c", 0, 0, 0.2519], ["S", "18h", 0.1581, 0.8419, 0.5825]], "relaxed_in": "r²SCAN", "starting_structure": "a calculated one from the Alexandria database"}, "ground_state": {"method": "r²SCAN", "program": "our DFT code", "energy_above_hull_meV_per_atom": 40, "magnetic_order": "ferromagnetic", "kind_of_order_is_decided_in_this_method": false}, "notes_on_the_results": {"notes": ["Part of Sc 3d lies far down, among the s bands, which pull its lower mark down to −9.5 eV, and can pull its centre too, which comes out at −3.96 eV, so neither is given as a value.", "Part of Np 6d lies far down, among the s bands, which pull its lower mark down to −13.5 eV, and can pull its centre too, which comes out at −5.43 eV, so neither is given as a value.", "Within 1.5 eV of the Fermi level the density of states, per eV and atom and averaged over about 0.1 eV, is highest (1.79) at +1.15 eV. Unaveraged, it is under 0.002, as in a gap or a very light band, from about −2.27 to −1.18 eV.", "The remaining notes are on the crystal's structure and ground state.", "The magnetic order is undecided, since the lowest states are too close to rank with confidence.", "The gap depends on the order: in r²SCAN and on the same k-points, another state, with opposed spins and no net moment, has a gap of 0.22 eV.", "The ground state's bands, in r²SCAN, touch or overlap only slightly, and that functional can close a real gap."]}, "run_times": {"this_property": ["Our DFT code, r²SCAN single point with density of states (16 atoms, 6×6×6 k-mesh, 10×10×10 k-mesh for the density of states, spin-polarised): 3.3 min on 16 vCPUs (Intel Xeon)."]}}